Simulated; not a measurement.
{"formula": "Co2Ni", "space_group": "I4/mmm", "property": "magnetic moments under pressure", "method": {"name": "r²SCAN, from cells of slightly less and more volume with the shape and atoms relaxed, at 0 K", "program": "dft", "known_error": "In our tests of r²SCAN on three strongly magnetic metals, the net moment's fall with pressure was within 12% of the measured one in two of them, but three times too small in YFe₂, and in 29 crystals whose d ln m/d ln V was 1 or more, another meta-GGA found no magnetic order in half, and typically differed by a factor of two in the rest."}, "notes": ["The remaining notes are on the crystal's structure and ground state.", "r²SCAN puts the magnetic metals Cr, Fe and Co too low in energy beside many of their compounds, so one that has been made can seem unstable, most of all where that element is among its competing phases.", "r²SCAN can give a metal moments that are too large, or that the real one lacks, and can choose the wrong order."], "values": {"log_moment_slope_with_log_volume": 0.51, "hydrostatic_bulk_modulus_GPa": 209}, "structure": {"cell": {"a": 2.472, "c": 10.506}, "sites": [["Co", "4e", 0, 0, 0.3322], ["Ni", "2a", 0, 0, 0]], "relaxed_in": "r²SCAN", "starting_structure": "a calculated one from the Alexandria database"}, "ground_state": {"method": "r²SCAN", "program": "dft", "energy_above_hull_meV_per_atom": 30, "magnetic_order": "ferromagnetic"}, "notes_on_the_results": {"notes": ["With 2% less and more volume (steps of 0.02 in ln V), and the shape and atoms relaxed, in the same magnetic order, the pressure changes by +4.40 and −3.94 GPa, which is a bulk modulus of 209 GPa. Each 1% of volume changes a by 0.30% and c by 0.39%.", "The integral of the spin density's size, which is 1.70 μB per atom, changes by −0.97% when squeezed and by +1.06% when stretched, so d ln m/d ln V is 0.51. The net moment changes by −0.041 and +0.047 μB per formula unit.", "The remaining notes are on the crystal's structure and ground state.", "Another structure of this formula, one from Alexandria in space group Cmcm, lies 15 meV per atom below the crystal."]}, "run_times": {"this_property": ["r²SCAN relaxation in a fixed cell, 5 runs (3 atoms, 6,561 k-points, spin-polarised): from 9 s (1 step) to 26 s (3 steps) on 16 vCPUs (Intel Xeon), summing to 78 s."]}}